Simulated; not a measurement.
{"material": "Cr on Ga₂AsP(110)", "family": "semiconductors under one contact", "design": {"semiconductor": "Ga2AsP", "face": "(110)", "contact": "Cr"}, "name": "Cr on Ga₂AsP(110)", "semiconductor": "Ga2AsP", "semiconductor_face": "(110)", "contact": "Cr", "contact_structure": "bcc", "contact_space_group": "Im-3m", "spin": "none, so any magnetic order is left out", "terminating_element": null, "segregated_element": null, "method": "Periodic cells of alternating semiconductor and contact, each with two interfaces and its own orientation of the contact, which takes the strain. The learned potential PET-MAD chose each cell's endings and arrangement. Our DFT code then relaxed all but the semiconductor's middle in r²SCAN (PAW, 480 eV). A barrier joins r²SCAN's Fermi level to the bulk's HSE06 band edges through the electrostatic potential in that middle, with spin–orbit coupling in the valence edge. It and the interface energy are means of the cell's two interfaces. The interface energy is against the bulk semiconductor and the strained contact, whose strain energy is the learned potential's, at the chemical potentials given, which are in the middle of any range that is left free, and against the pure element for any added atoms. That with no reservoir has each cell at the potentials that favour it least, of those that the two crystals allow with the difference between the two mixed elements held as given. A relaxation has settled once its forces are under 0.12 eV/Å and the next step promises under 0.03 eV, or once they are under 0.35 eV/Å and two steps have gained under 0.03 eV.", "check_against_measurements": {"summary": "The calculated electron barriers were compared with 84 published values, for cleanly laid metals and a few silicides on 16 semiconductors, and their difference between two semiconductors under one contact was 0.42 eV off (root mean square), or 0.38 eV without two partly finished cases. Diamond, SiC, GaN and ZnO were then set aside, as their barriers had been 0.6 to 1.2 eV off in separate checks of changing the contact, and on the other eleven it was 0.30 eV off, against 0.58 eV for predicting none, with barriers that were 0.16 eV too low on average, and nearly 0.4 eV on ZnS, ZnTe and CdTe. The difference between two contacts on one III–V crystal was worse than predicting none, and so was that between two nitrides or other such compounds on Si or Ge. On Ge, counting a later comparison, six of the seven contacts that were calculated under 0.35 eV measure 0.49 to 0.60. The ordered alloys, InAs, GaSb, AlSb, AlP, BP, BAs, BeTe, CdSe, the polar faces of CdS, compound contacts on any of these but Si and Ge, hole barriers, interface energies and the effect of changing the face are unchecked.", "properties": {"electron barrier": {"bar": "missed, with an error in a change of 0.42 eV, against a bar of 0.40 and 1.50 for predicting no change, once two partly finished cases are counted", "least_change_taken_as_resolved": "0.45 eV"}}, "failed": {"a barrier's change between two contacts on one III–V crystal": "an error in a change of 0.22 eV, against a bar of 0.40 and 0.17 for predicting no change", "a barrier's change between two nitrides or other such compounds on Si or Ge": "an error in a change of 0.36 eV, against a bar of 0.40 and 0.26 for predicting no change"}}, "notes": ["arsenic's chemical potential is against its layers as r²SCAN relaxed them, which lie much further apart than in grey arsenic", "every interface is clean and at 0 K; the search lets the outer 3 to 4 Å of each crystal mix, which for a reactive metal can take up most or all of the contact, as that may be only 11 Å thick", "the search is short and can miss the lowest arrangement, and the barriers have no image lowering or band bending", "the k-mesh is shifted to leave out the zone's centre, so states at a band's very edge aren't sampled; a negative barrier means that the Fermi level lies in the band, and its size is rough", "VASP supplied the band edges' small steps from the k-mesh to the true extrema, and the spin–orbit shift", "the two mixed elements' chemical potentials differ as the energies of formation of GaAs and GaP do, or as nearly as the contact allows", "Ga₂AsP is an ordered crystal, which stands for the alloy with equal parts"], "electron_barrier_eV": 0.79, "hole_barrier_eV": 1.02, "hse06_band_gap_eV": 1.81, "interface_energy_J_per_m2": 1.58, "interface_energy_with_no_reservoir_J_per_m2": 1.6, "values_are": "means over the cells", "cells_without_a_result": 0, "barrier_standard_error_eV": 0.12, "barrier_standard_error_is": "from these cells' scatter", "chemical_potentials_against_the_elements_eV": {"Ga": -0.44, "As": -0.44, "P": -0.59, "Cr": 0.0}, "cells": [{"contact_face": "(100)", "contact_strains_percent": [4.2, -1.7], "area_angstrom2": 65.6, "formula": "As21Cr73Ga46P26", "electron_barrier_eV": 1.02, "hole_barrier_eV": 0.79, "interface_energy_J_per_m2": 1.23, "k_mesh": [6, 2, 1], "largest_force_eV_per_angstrom": 0.052, "relaxation_settled": true, "thickest_mixed_layer_angstrom": 0.2, "contact_atoms": 73, "contact_atoms_over_3.6_angstrom_from_the_semiconductors": 41, "structure_from_the_learned_potential": {"lattice_angstrom": [[0.0, 5.561, 0.0], [-11.791, 0.0, 0.0], [5.117, -0.1, 42.379]], "species": ["Cr", "Cr", "Cr", "Cr", "Cr", "Cr", "Cr", "Cr", "Cr", "Cr", "Cr", "Cr", "Cr", "Cr", "Cr", "Cr", "Cr", "Cr", "Cr", "Cr", "Cr", "Cr", "Cr", "Cr", "P", "P", "P", "P", "Ga", "Ga", "Ga", "Ga", "Ga", "Ga", "Ga", "As", "As", "As", "P", "P", "P", "Ga", "Ga", "Ga", "Ga", "Ga", "Ga", "As", "As", "As", "Ga", "P", "Ga", "P", "Ga", "P", "As", "Ga", "As", "Ga", "As", "Ga", "Ga", "P", "Ga", "P", "Ga", "P", "As", "Ga", "As", "Ga", "As", "Ga", "Ga", "P", "Ga", "P", "Ga", "P", "As", "Ga", "As", "Ga", "As", "Ga", "Ga", "P", "Ga", "P", "Ga", "P", "As", "As", "As", "Ga", "Ga", "Ga", "Ga", "Ga", "Ga", "P", "P", "P", "As", "As", "Ga", "Ga", "As", "Ga", "Ga", "Ga", "Ga", "P", "Cr", "P", "P", "P", "Cr", "Cr", "Cr", "Cr", "Cr", "Cr", "Cr", "Cr", "Cr", "Cr", "Cr", "Cr", "Cr", "Cr", "Cr", "Cr", "Cr", "Cr", "Cr", "Cr", "Cr", "Cr", "Cr", "Cr", "Cr", "Cr", "Cr", "Cr", "Cr", "Cr", "Cr", "Cr", "Cr", "Cr", "Cr", "Cr", "Cr", "Cr", "Cr", "Cr", "Cr", "Cr", "Cr", "Cr", "Cr", "Cr", "Cr", "Cr"], "cartesian_positions_angstrom": [[-1.459, 3.539, -18.387], [-10.314, 3.538, -18.38], [-7.359, 3.546, -18.377], [-4.412, 3.545, -18.383], [-7.359, 0.751, -18.37], [-4.414, 0.751, -18.376], [-1.462, 0.748, -18.376], [-10.311, 0.747, -18.37], [0.012, 2.136, -16.987], [-5.882, 2.15, -16.968], [-2.935, 2.143, -16.963], [-8.83, 2.142, -16.957], [0.009, 4.921, -16.95], [-8.822, 4.928, -16.922], [-5.884, 4.933, -16.919], [-2.949, 4.929, -16.926], [-1.53, 3.515, -15.607], [-10.243, 3.516, -15.605], [-7.366, 3.452, -15.586], [-4.403, 3.45, -15.588], [-10.273, 0.723, -15.543], [-1.497, 0.722, -15.548], [-7.359, 0.849, -15.536], [-4.41, 0.847, -15.54], [-11.782, 2.156, -14.589], [-5.883, 2.184, -14.22], [-8.935, 2.126, -14.217], [-2.835, 2.123, -14.217], [-5.885, 4.94, -14.188], [-8.752, 4.939, -13.982], [-3.016, 4.938, -13.981], [-11.779, 4.901, -13.98], [-5.883, 2.818, -11.869], [-9.658, 2.64, -11.817], [-2.109, 2.64, -11.818], [-11.779, 3.942, -11.742], [-7.885, 4.296, -11.731], [-3.881, 4.295, -11.729], [-5.888, 1.458, -9.861], [-9.83, 1.34, -9.839], [-1.945, 1.34, -9.839], [0.008, 5.522, -9.866], [-3.936, 5.666, -9.75], [-7.839, 5.666, -9.75], [-9.832, 2.729, -7.882], [-1.946, 2.73, -7.882], [-5.889, 2.75, -7.856], [-11.784, 4.167, -7.853], [-7.855, 4.166, -7.847], [-3.923, 4.166, -7.848], [-7.863, 0.047, -5.884], [-9.824, 1.393, -5.907], [-3.923, 0.047, -5.884], [-5.893, 1.387, -5.904], [0.002, 0.048, -5.889], [-1.963, 1.393, -5.907], [-7.861, 4.171, -3.931], [-9.826, 2.732, -3.931], [-3.93, 4.171, -3.931], [-5.896, 2.732, -3.931], [0.0, 4.171, -3.931], [-1.965, 2.732, -3.931], [-7.861, 0.049, -1.965], [-9.826, 1.39, -1.965], [-3.93, 0.049, -1.965], [-5.896, 1.39, -1.965], [0.0, 0.049, -1.965], [-1.965, 1.39, -1.965], [-7.861, 4.171, 0.0], [-9.826, 2.732, 0.0], [-3.93, 4.171, 0.0], [-5.896, 2.732, 0.0], [0.0, 4.171, 0.0], [-1.965, 2.732, 0.0], [-7.861, 0.049, 1.965], [-9.826, 1.39, 1.965], [-3.93, 0.049, 1.965], [-5.896, 1.39, 1.965], [0.0, 0.049, 1.965], [-1.965, 1.39, 1.965], [-7.861, 4.171, 3.931], [-9.826, 2.732, 3.931], [-3.93, 4.171, 3.931], [-5.896, 2.732, 3.931], [0.0, 4.171, 3.931], [-1.965, 2.732, 3.931], [-7.856, 0.037, 5.897], [-9.824, 1.38, 5.894], [-3.935, 0.041, 5.894], [-5.899, 1.388, 5.906], [-0.008, 0.05, 5.88], [-1.973, 1.39, 5.901], [-11.791, 4.158, 7.832], [-3.943, 4.166, 7.866], [-7.857, 4.164, 7.873], [-9.822, 2.746, 7.838], [-1.98, 2.731, 7.871], [-5.892, 2.719, 7.882], [-11.781, 5.638, 9.744], [-7.89, 5.644, 9.8], [-3.946, 5.554, 9.862], [-1.975, 1.327, 9.814], [-9.831, 1.428, 9.82], [-5.914, 1.367, 9.862], [-11.782, 4.203, 11.68], [-3.905, 3.976, 11.735], [-1.799, 2.605, 11.796], [-9.764, 2.748, 11.816], [-7.869, 4.365, 11.868], [-6.029, 2.703, 11.829], [-0.732, 4.858, 13.932], [-3.768, 4.842, 13.987], [-9.565, 4.857, 14.021], [-6.558, 2.026, 14.145], [-6.833, 4.816, 14.2], [-9.603, 2.091, 14.189], [-0.865, 2.041, 14.198], [-3.716, 2.038, 14.518], [-8.067, 0.686, 15.437], [-11.045, 0.727, 15.466], [-8.062, 3.417, 15.468], [-11.057, 3.388, 15.511], [-2.211, 0.631, 15.524], [-5.245, 0.636, 15.528], [-2.199, 3.426, 15.556], [-5.244, 3.422, 15.567], [-9.596, 4.836, 16.86], [-0.753, 4.831, 16.874], [-0.759, 2.048, 16.887], [-3.726, 4.82, 16.911], [-9.638, 2.053, 16.902], [-6.657, 2.044, 16.92], [-3.701, 2.038, 16.942], [-6.655, 4.829, 16.948], [-8.136, 0.654, 18.304], [-8.137, 3.441, 18.311], [-11.078, 0.657, 18.309], [-11.08, 3.443, 18.317], [-2.24, 0.651, 18.332], [-5.184, 0.648, 18.342], [-2.241, 3.437, 18.338], [-5.183, 3.439, 18.351], [-9.612, 4.829, 19.721], [-6.664, 4.826, 19.754], [-3.71, 4.825, 19.748], [-0.761, 4.828, 19.733], [-9.611, 2.048, 19.733], [-6.661, 2.045, 19.745], [-3.709, 2.044, 19.752], [-0.765, 2.046, 19.726], [-11.084, 3.438, 21.158], [-8.137, 3.436, 21.157], [-5.189, 3.434, 21.173], [-2.238, 3.436, 21.169], [-11.084, 0.657, 21.158], [-8.138, 0.656, 21.156], [-5.188, 0.655, 21.172], [-2.238, 0.656, 21.17], [-0.766, 2.048, 22.588], [-9.609, 2.046, 22.59], [-6.664, 2.043, 22.592], [-3.717, 2.045, 22.6], [-0.767, 4.829, 22.602], [-9.615, 4.827, 22.593], [-6.664, 4.824, 22.596], [-3.71, 4.826, 22.605]]}, "structure_relaxed_in_r2scan": {"lattice_angstrom": [[0.0, 5.561, 0.0], [-11.791, 0.0, 0.0], [5.131, -0.065, 42.248]], "species": ["Cr", "Cr", "Cr", "Cr", "Cr", "Cr", "Cr", "Cr", "Cr", "Cr", "Cr", "Cr", "Cr", "Cr", "Cr", "Cr", "Cr", "Cr", "Cr", "Cr", "Cr", "Cr", "Cr", "Cr", "P", "P", "P", "P", "Ga", "Ga", "Ga", "Ga", "Ga", "Ga", "Ga", "As", "As", "As", "P", "P", "P", "Ga", "Ga", "Ga", "Ga", "Ga", "Ga", "As", "As", "As", "Ga", "P", "Ga", "P", "Ga", "P", "As", "Ga", "As", "Ga", "As", "Ga", "Ga", "P", "Ga", "P", "Ga", "P", "As", "Ga", "As", "Ga", "As", "Ga", "Ga", "P", "Ga", "P", "Ga", "P", "As", "Ga", "As", "Ga", "As", "Ga", "Ga", "P", "Ga", "P", "Ga", "P", "As", "As", "As", "Ga", "Ga", "Ga", "Ga", "Ga", "Ga", "P", "P", "P", "As", "As", "Ga", "Ga", "As", "Ga", "Ga", "Ga", "Ga", "P", "Cr", "P", "P", "P", "Cr", "Cr", "Cr", "Cr", "Cr", "Cr", "Cr", "Cr", "Cr", "Cr", "Cr", "Cr", "Cr", "Cr", "Cr", "Cr", "Cr", "Cr", "Cr", "Cr", "Cr", "Cr", "Cr", "Cr", "Cr", "Cr", "Cr", "Cr", "Cr", "Cr", "Cr", "Cr", "Cr", "Cr", "Cr", "Cr", "Cr", "Cr", "Cr", "Cr", "Cr", "Cr", "Cr", "Cr", "Cr", "Cr", "Cr", "Cr"], "cartesian_positions_angstrom": [[-1.462, 3.494, -18.345], [-10.306, 3.494, -18.342], [-7.355, 3.506, -18.347], [-4.41, 3.506, -18.351], [-7.355, 0.721, -18.332], [-4.41, 0.722, -18.338], [-1.464, 0.717, -18.34], [-10.302, 0.716, -18.337], [0.011, 2.09, -16.877], [-5.884, 2.13, -16.907], [-2.943, 2.114, -16.905], [-8.825, 2.113, -16.9], [0.011, 4.864, -16.912], [-8.816, 4.884, -16.898], [-5.884, 4.904, -16.915], [-2.954, 4.885, -16.901], [-1.481, 3.466, -15.588], [-10.286, 3.466, -15.584], [-7.378, 3.459, -15.574], [-4.387, 3.458, -15.577], [-10.279, 0.696, -15.583], [-1.489, 0.697, -15.586], [-7.369, 0.811, -15.526], [-4.397, 0.811, -15.529], [-11.779, 2.033, -14.323], [-5.882, 2.128, -14.229], [-8.955, 2.079, -14.19], [-2.814, 2.081, -14.191], [-5.881, 4.927, -14.212], [-8.784, 4.929, -14.0], [-2.983, 4.929, -14.003], [-11.781, 4.901, -13.998], [-5.888, 2.812, -11.881], [-9.696, 2.638, -11.803], [-2.083, 2.64, -11.804], [-11.785, 4.009, -11.74], [-7.909, 4.297, -11.758], [-3.87, 4.303, -11.762], [-5.89, 1.467, -9.865], [-9.83, 1.363, -9.82], [-1.951, 1.364, -9.821], [0.005, 5.571, -9.869], [-3.934, 5.675, -9.781], [-7.847, 5.674, -9.781], [-9.83, 2.748, -7.874], [-1.954, 2.748, -7.874], [-5.892, 2.755, -7.859], [-11.788, 4.186, -7.865], [-7.852, 4.183, -7.859], [-3.932, 4.183, -7.86], [-7.862, 0.052, -5.892], [-9.823, 1.4, -5.902], [-3.925, 0.052, -5.892], [-5.894, 1.393, -5.902], [0.002, 0.055, -5.896], [-1.964, 1.4, -5.902], [-7.861, 4.171, -3.931], [-9.826, 2.732, -3.931], [-3.93, 4.171, -3.931], [-5.896, 2.732, -3.931], [0.0, 4.171, -3.931], [-1.965, 2.732, -3.931], [-7.861, 0.049, -1.965], [-9.826, 1.39, -1.965], [-3.93, 0.049, -1.965], [-5.896, 1.39, -1.965], [0.0, 0.049, -1.965], [-1.965, 1.39, -1.965], [-7.861, 4.171, 0.0], [-9.826, 2.732, 0.0], [-3.93, 4.171, 0.0], [-5.896, 2.732, 0.0], [0.0, 4.171, 0.0], [-1.965, 2.732, 0.0], [-7.861, 0.049, 1.965], [-9.826, 1.39, 1.965], [-3.93, 0.049, 1.965], [-5.896, 1.39, 1.965], [0.0, 0.049, 1.965], [-1.965, 1.39, 1.965], [-7.861, 4.171, 3.931], [-9.826, 2.732, 3.931], [-3.93, 4.171, 3.931], [-5.896, 2.732, 3.931], [0.0, 4.171, 3.931], [-1.965, 2.732, 3.931], [-7.862, 0.044, 5.905], [-9.829, 1.387, 5.898], [-3.938, 0.05, 5.898], [-5.904, 1.394, 5.902], [-0.011, 0.053, 5.89], [-1.974, 1.397, 5.902], [-11.798, 4.17, 7.845], [-3.953, 4.178, 7.867], [-7.873, 4.178, 7.888], [-9.834, 2.749, 7.848], [-1.987, 2.741, 7.876], [-5.906, 2.734, 7.873], [-11.794, 5.64, 9.776], [-7.9, 5.661, 9.828], [-3.964, 5.578, 9.864], [-1.99, 1.33, 9.805], [-9.847, 1.441, 9.833], [-5.926, 1.388, 9.842], [-11.833, 4.203, 11.706], [-3.911, 4.001, 11.722], [-1.838, 2.583, 11.791], [-9.789, 2.755, 11.836], [-7.892, 4.383, 11.903], [-6.026, 2.702, 11.833], [-0.743, 4.864, 13.968], [-3.79, 4.862, 13.984], [-9.537, 4.867, 14.077], [-6.534, 2.005, 14.117], [-6.768, 4.849, 14.169], [-9.59, 2.068, 14.204], [-0.891, 2.005, 14.166], [-3.72, 1.993, 14.367], [-8.051, 0.706, 15.45], [-11.057, 0.727, 15.467], [-8.042, 3.408, 15.469], [-11.062, 3.399, 15.514], [-2.217, 0.632, 15.566], [-5.24, 0.627, 15.56], [-2.233, 3.412, 15.555], [-5.23, 3.416, 15.548], [-9.583, 4.835, 16.882], [-0.733, 4.819, 16.865], [-0.75, 2.045, 16.855], [-3.707, 4.805, 16.913], [-9.623, 2.06, 16.886], [-6.656, 2.046, 16.891], [-3.689, 2.032, 16.888], [-6.648, 4.822, 16.942], [-8.129, 0.654, 18.291], [-8.131, 3.44, 18.296], [-11.066, 0.65, 18.28], [-11.065, 3.44, 18.293], [-2.224, 0.65, 18.31], [-5.173, 0.646, 18.318], [-2.223, 3.432, 18.308], [-5.172, 3.434, 18.317], [-9.592, 4.828, 19.701], [-6.651, 4.824, 19.726], [-3.702, 4.821, 19.712], [-0.75, 4.826, 19.692], [-9.604, 2.048, 19.695], [-6.647, 2.043, 19.704], [-3.688, 2.04, 19.699], [-0.748, 2.045, 19.682], [-11.068, 3.436, 21.097], [-8.126, 3.434, 21.103], [-5.176, 3.433, 21.111], [-2.225, 3.435, 21.105], [-11.069, 0.652, 21.096], [-8.126, 0.651, 21.104], [-5.176, 0.649, 21.112], [-2.225, 0.649, 21.111], [-0.752, 2.05, 22.53], [-9.599, 2.044, 22.534], [-6.652, 2.039, 22.548], [-3.701, 2.043, 22.537], [-0.751, 4.83, 22.523], [-9.595, 4.826, 22.529], [-6.648, 4.82, 22.537], [-3.7, 4.825, 22.534]]}}, {"contact_face": "(110)", "contact_strains_percent": [-1.7, -1.8], "area_angstrom2": 43.7, "formula": "As14Cr56Ga30P16", "electron_barrier_eV": 0.62, "hole_barrier_eV": 1.18, "interface_energy_J_per_m2": 1.72, "k_mesh": [4, 4, 1], "largest_force_eV_per_angstrom": 0.062, "relaxation_settled": true, "thickest_mixed_layer_angstrom": 0.0, "contact_atoms": 56, "contact_atoms_over_3.6_angstrom_from_the_semiconductors": 40, "structure_from_the_learned_potential": {"lattice_angstrom": [[3.93, 5.561, 0.0], [-3.93, 5.561, 0.0], [-1.989, 1.38, 43.804]], "species": ["Cr", "Cr", "Cr", "Cr", "Cr", "Cr", "Cr", "Cr", "Cr", "Cr", "Cr", "Cr", "Cr", "Cr", "Cr", "Cr", "P", "P", "Ga", "Ga", "Ga", "Ga", "As", "As", "P", "P", "Ga", "Ga", "Ga", "Ga", "As", "As", "Ga", "P", "Ga", "P", "As", "Ga", "As", "Ga", "Ga", "P", "Ga", "P", "As", "Ga", "As", "Ga", "Ga", "P", "Ga", "P", "As", "Ga", "As", "Ga", "Ga", "P", "Ga", "P", "As", "As", "Ga", "Ga", "Ga", "Ga", "P", "P", "As", "As", "Ga", "Ga", "Ga", "Ga", "P", "P", "Cr", "Cr", "Cr", "Cr", "Cr", "Cr", "Cr", "Cr", "Cr", "Cr", "Cr", "Cr", "Cr", "Cr", "Cr", "Cr", "Cr", "Cr", "Cr", "Cr", "Cr", "Cr", "Cr", "Cr", "Cr", "Cr", "Cr", "Cr", "Cr", "Cr", "Cr", "Cr", "Cr", "Cr", "Cr", "Cr", "Cr", "Cr", "Cr", "Cr"], "cartesian_positions_angstrom": [[-1.956, 4.288, -17.894], [1.975, 4.288, -17.894], [0.01, 8.432, -17.845], [0.01, 2.871, -17.845], [0.009, 5.667, -17.798], [0.01, 11.228, -17.798], [-1.955, 7.057, -17.772], [1.975, 7.057, -17.772], [0.008, 9.818, -15.989], [0.008, 4.257, -15.989], [1.976, 8.468, -15.85], [-1.954, 8.468, -15.85], [1.977, 5.61, -15.751], [-1.954, 5.61, -15.751], [0.009, 1.53, -15.653], [0.009, 7.091, -15.653], [1.975, 7.212, -13.987], [-1.956, 7.212, -13.987], [0.017, 10.866, -13.831], [0.018, 5.305, -13.831], [1.977, 8.256, -11.82], [-1.953, 8.256, -11.82], [0.012, 4.151, -11.74], [0.012, 9.712, -11.74], [1.973, 6.942, -9.845], [-1.958, 6.941, -9.845], [0.008, 5.615, -9.785], [0.008, 11.176, -9.785], [1.972, 8.294, -7.863], [-1.959, 8.295, -7.863], [0.006, 4.162, -7.853], [0.006, 9.723, -7.853], [0.002, 0.048, -5.884], [-1.963, 6.948, -5.907], [0.002, 5.609, -5.884], [1.968, 6.948, -5.907], [0.0, 9.732, -3.931], [-1.965, 8.293, -3.931], [0.0, 4.171, -3.931], [1.965, 8.293, -3.931], [0.0, 0.049, -1.965], [-1.965, 6.951, -1.965], [0.0, 5.61, -1.965], [1.965, 6.951, -1.965], [0.0, 9.732, 0.0], [-1.965, 8.293, 0.0], [0.0, 4.171, 0.0], [1.965, 8.293, 0.0], [0.0, 0.049, 1.965], [-1.965, 6.951, 1.965], [0.0, 5.61, 1.965], [1.965, 6.951, 1.965], [0.0, 9.732, 3.931], [-1.965, 8.293, 3.931], [0.0, 4.171, 3.931], [1.965, 8.293, 3.931], [-0.004, 0.044, 5.886], [-1.969, 6.945, 5.904], [-0.004, 5.606, 5.886], [1.961, 6.945, 5.904], [-0.005, 4.158, 7.854], [-0.005, 9.719, 7.854], [1.96, 8.29, 7.861], [-1.97, 8.29, 7.861], [-0.009, 5.609, 9.786], [-0.009, 11.17, 9.786], [1.956, 6.936, 9.842], [-1.974, 6.936, 9.842], [-0.008, 9.703, 11.74], [-0.008, 4.142, 11.74], [1.957, 8.247, 11.82], [-1.973, 8.247, 11.82], [-0.008, 10.858, 13.831], [-0.008, 5.297, 13.831], [1.955, 7.207, 13.99], [-1.975, 7.207, 13.99], [-0.013, 1.522, 15.654], [-0.013, 7.083, 15.654], [1.953, 5.602, 15.752], [-1.978, 5.602, 15.752], [1.95, 8.462, 15.853], [-1.98, 8.462, 15.853], [-0.015, 9.809, 15.985], [-0.015, 4.248, 15.985], [1.951, 7.048, 17.775], [-1.98, 7.048, 17.775], [-0.014, 5.66, 17.799], [-0.014, 11.222, 17.799], [-0.014, 2.863, 17.848], [-0.014, 8.424, 17.848], [-1.979, 4.28, 17.896], [1.951, 4.28, 17.897], [-1.98, 5.656, 19.86], [-1.98, 8.434, 19.876], [-0.014, 4.265, 19.889], [-0.014, 9.826, 19.889], [1.951, 5.656, 19.86], [-0.014, 7.046, 19.856], [-0.014, 1.485, 19.856], [1.951, 8.434, 19.876], [-1.98, 7.046, 21.903], [1.951, 4.263, 21.908], [-0.014, 5.657, 21.896], [-0.014, 11.218, 21.896], [1.95, 7.046, 21.903], [-0.015, 8.433, 21.908], [-0.015, 2.872, 21.909], [-1.98, 4.263, 21.908], [-1.98, 8.435, 23.953], [1.951, 5.655, 23.918], [-0.014, 7.045, 23.944], [-0.014, 1.484, 23.944], [1.951, 8.435, 23.953], [-0.014, 9.823, 23.934], [-0.014, 4.262, 23.934], [-1.98, 5.655, 23.918]]}, "structure_relaxed_in_r2scan": {"lattice_angstrom": [[3.93, 5.561, 0.0], [-3.93, 5.561, 0.0], [-1.99, 1.39, 43.803]], "species": ["Cr", "Cr", "Cr", "Cr", "Cr", "Cr", "Cr", "Cr", "Cr", "Cr", "Cr", "Cr", "Cr", "Cr", "Cr", "Cr", "P", "P", "Ga", "Ga", "Ga", "Ga", "As", "As", "P", "P", "Ga", "Ga", "Ga", "Ga", "As", "As", "Ga", "P", "Ga", "P", "As", "Ga", "As", "Ga", "Ga", "P", "Ga", "P", "As", "Ga", "As", "Ga", "Ga", "P", "Ga", "P", "As", "Ga", "As", "Ga", "Ga", "P", "Ga", "P", "As", "As", "Ga", "Ga", "Ga", "Ga", "P", "P", "As", "As", "Ga", "Ga", "Ga", "Ga", "P", "P", "Cr", "Cr", "Cr", "Cr", "Cr", "Cr", "Cr", "Cr", "Cr", "Cr", "Cr", "Cr", "Cr", "Cr", "Cr", "Cr", "Cr", "Cr", "Cr", "Cr", "Cr", "Cr", "Cr", "Cr", "Cr", "Cr", "Cr", "Cr", "Cr", "Cr", "Cr", "Cr", "Cr", "Cr", "Cr", "Cr", "Cr", "Cr", "Cr", "Cr"], "cartesian_positions_angstrom": [[-1.956, 4.283, -17.908], [1.974, 4.283, -17.908], [0.009, 8.424, -17.838], [0.009, 2.863, -17.838], [0.009, 5.669, -17.803], [0.009, 11.23, -17.803], [-1.957, 7.045, -17.795], [1.974, 7.045, -17.795], [0.01, 9.806, -15.996], [0.01, 4.244, -15.996], [1.973, 8.47, -15.864], [-1.957, 8.47, -15.864], [1.974, 5.632, -15.754], [-1.956, 5.632, -15.754], [0.009, 1.544, -15.668], [0.009, 7.105, -15.668], [1.974, 7.235, -13.978], [-1.956, 7.235, -13.978], [0.012, 10.871, -13.851], [0.012, 5.31, -13.851], [1.974, 8.258, -11.812], [-1.957, 8.258, -11.812], [0.009, 4.157, -11.754], [0.009, 9.718, -11.754], [1.972, 6.946, -9.824], [-1.958, 6.946, -9.824], [0.007, 5.61, -9.808], [0.007, 11.171, -9.808], [1.97, 8.286, -7.863], [-1.96, 8.286, -7.863], [0.005, 4.168, -7.857], [0.005, 9.729, -7.857], [0.003, 0.041, -5.894], [-1.962, 6.95, -5.894], [0.003, 5.602, -5.894], [1.968, 6.95, -5.894], [0.0, 9.732, -3.931], [-1.965, 8.293, -3.931], [0.0, 4.171, -3.931], [1.965, 8.293, -3.931], [0.0, 0.049, -1.965], [-1.965, 6.951, -1.965], [0.0, 5.61, -1.965], [1.965, 6.951, -1.965], [0.0, 9.732, 0.0], [-1.965, 8.293, 0.0], [0.0, 4.171, 0.0], [1.965, 8.293, 0.0], [0.0, 0.049, 1.965], [-1.965, 6.951, 1.965], [0.0, 5.61, 1.965], [1.965, 6.951, 1.965], [0.0, 9.732, 3.931], [-1.965, 8.293, 3.931], [0.0, 4.171, 3.931], [1.965, 8.293, 3.931], [-0.003, 0.041, 5.893], [-1.969, 6.948, 5.893], [-0.003, 5.602, 5.893], [1.962, 6.948, 5.893], [-0.006, 4.166, 7.853], [-0.006, 9.727, 7.853], [1.96, 8.284, 7.86], [-1.971, 8.284, 7.86], [-0.008, 5.609, 9.803], [-0.008, 11.17, 9.803], [1.957, 6.943, 9.82], [-1.974, 6.943, 9.82], [-0.01, 9.715, 11.747], [-0.01, 4.154, 11.747], [1.955, 8.255, 11.807], [-1.975, 8.255, 11.807], [-0.01, 10.862, 13.845], [-0.01, 5.301, 13.845], [1.952, 7.234, 13.975], [-1.978, 7.234, 13.975], [-0.016, 1.54, 15.663], [-0.016, 7.101, 15.663], [1.95, 5.628, 15.746], [-1.98, 5.628, 15.746], [1.95, 8.467, 15.862], [-1.981, 8.467, 15.862], [-0.016, 9.802, 15.992], [-0.016, 4.241, 15.992], [1.95, 7.041, 17.791], [-1.981, 7.041, 17.791], [-0.016, 5.664, 17.799], [-0.016, 11.225, 17.799], [-0.016, 2.857, 17.833], [-0.016, 8.418, 17.833], [-1.981, 4.274, 17.905], [1.95, 4.274, 17.905], [-1.981, 5.657, 19.849], [-1.981, 8.436, 19.852], [-0.016, 4.264, 19.896], [-0.016, 9.825, 19.896], [1.949, 5.657, 19.849], [-0.016, 7.046, 19.855], [-0.016, 1.485, 19.855], [1.949, 8.436, 19.852], [-1.981, 7.052, 21.91], [1.949, 4.266, 21.913], [-0.016, 5.662, 21.889], [-0.016, 11.223, 21.889], [1.949, 7.052, 21.91], [-0.016, 8.435, 21.885], [-0.016, 2.874, 21.885], [-1.981, 4.266, 21.913], [-1.981, 8.441, 23.94], [1.949, 5.658, 23.905], [-0.016, 7.052, 23.956], [-0.016, 1.491, 23.956], [1.949, 8.441, 23.94], [-0.016, 9.83, 23.94], [-0.016, 4.269, 23.94], [-1.981, 5.658, 23.905]]}}, {"contact_face": "(110)", "contact_strains_percent": [-1.7, -1.8], "area_angstrom2": 65.6, "formula": "As21Cr84Ga45P24", "electron_barrier_eV": 0.72, "hole_barrier_eV": 1.09, "interface_energy_J_per_m2": 1.79, "k_mesh": [4, 4, 1], "largest_force_eV_per_angstrom": 0.06, "relaxation_settled": true, "thickest_mixed_layer_angstrom": 0.0, "contact_atoms": 84, "contact_atoms_over_3.6_angstrom_from_the_semiconductors": 60, "structure_from_the_learned_potential": {"lattice_angstrom": [[3.93, 5.561, 0.0], [-7.861, 5.561, 0.0], [-0.03, -0.024, 43.85]], "species": ["Cr", "Cr", "Cr", "Cr", "Cr", "Cr", "Cr", "Cr", "Cr", "Cr", "Cr", "Cr", "Cr", "Cr", "Cr", "Cr", "Cr", "Cr", "Cr", "Cr", "Cr", "Cr", "Cr", "Cr", "P", "P", "P", "Ga", "Ga", "Ga", "Ga", "Ga", "Ga", "As", "As", "As", "P", "P", "P", "Ga", "Ga", "Ga", "Ga", "Ga", "Ga", "As", "As", "As", "Ga", "P", "Ga", "P", "Ga", "P", "As", "Ga", "As", "Ga", "As", "Ga", "Ga", "P", "Ga", "P", "Ga", "P", "As", "Ga", "As", "Ga", "As", "Ga", "Ga", "P", "Ga", "P", "Ga", "P", "As", "Ga", "As", "Ga", "As", "Ga", "Ga", "P", "Ga", "P", "Ga", "P", "As", "As", "As", "Ga", "Ga", "Ga", "Ga", "Ga", "Ga", "P", "P", "P", "As", "As", "As", "Ga", "Ga", "Ga", "Ga", "Ga", "Ga", "P", "P", "P", "Cr", "Cr", "Cr", "Cr", "Cr", "Cr", "Cr", "Cr", "Cr", "Cr", "Cr", "Cr", "Cr", "Cr", "Cr", "Cr", "Cr", "Cr", "Cr", "Cr", "Cr", "Cr", "Cr", "Cr", "Cr", "Cr", "Cr", "Cr", "Cr", "Cr", "Cr", "Cr", "Cr", "Cr", "Cr", "Cr", "Cr", "Cr", "Cr", "Cr", "Cr", "Cr", "Cr", "Cr", "Cr", "Cr", "Cr", "Cr", "Cr", "Cr", "Cr", "Cr", "Cr", "Cr", "Cr", "Cr", "Cr", "Cr", "Cr", "Cr"], "cartesian_positions_angstrom": [[0.525, 2.465, -17.904], [-0.128, 8.508, -17.906], [-0.814, 6.209, -17.902], [-2.116, 9.901, -17.875], [-1.474, 3.883, -17.875], [1.162, 4.801, -17.854], [-2.765, 7.572, -17.837], [-5.406, 6.686, -17.838], [3.783, 5.718, -17.831], [1.819, 7.127, -17.829], [-4.723, 8.964, -17.792], [-3.435, 5.285, -17.787], [-0.194, 4.3, -16.047], [-1.403, 8.059, -15.937], [-4.768, 4.757, -15.939], [-6.718, 6.187, -15.896], [0.487, 6.703, -15.878], [-0.772, 2.052, -15.861], [-3.442, 9.391, -15.791], [-2.049, 5.712, -15.751], [1.801, 2.984, -15.744], [2.444, 5.257, -15.759], [-2.759, 3.409, -15.745], [-4.139, 7.148, -15.668], [-2.439, 7.535, -14.065], [1.833, 7.194, -14.026], [-5.77, 7.049, -13.925], [0.517, 5.005, -13.914], [-3.535, 5.245, -13.82], [-3.84, 11.008, -13.783], [-2.022, 8.327, -11.839], [-1.977, 2.679, -11.832], [-5.848, 8.227, -11.803], [0.033, 4.095, -11.762], [-3.924, 4.146, -11.737], [-3.953, 9.789, -11.7], [-1.957, 6.948, -9.889], [1.971, 6.946, -9.839], [-5.872, 6.933, -9.817], [0.012, 5.608, -9.828], [-3.915, 5.608, -9.783], [-3.925, 11.196, -9.741], [-1.956, 8.287, -7.882], [-1.964, 2.737, -7.86], [-5.889, 8.302, -7.857], [0.001, 4.169, -7.872], [-3.924, 4.162, -7.846], [-3.92, 9.721, -7.834], [-3.93, 5.612, -5.883], [-1.961, 6.948, -5.913], [0.005, 0.05, -5.877], [-5.895, 6.952, -5.902], [0.002, 5.606, -5.892], [1.968, 6.947, -5.906], [-3.93, 4.171, -3.931], [-1.965, 8.293, -3.931], [-3.93, 9.732, -3.931], [-5.896, 8.293, -3.931], [0.0, 4.171, -3.931], [-1.965, 2.732, -3.931], [-3.93, 5.61, -1.965], [-1.965, 6.951, -1.965], [0.0, 0.049, -1.965], [-5.896, 6.951, -1.965], [0.0, 5.61, -1.965], [1.965, 6.951, -1.965], [-3.93, 4.171, 0.0], [-1.965, 8.293, 0.0], [-3.93, 9.732, 0.0], [-5.896, 8.293, 0.0], [0.0, 4.171, 0.0], [-1.965, 2.732, 0.0], [-3.93, 5.61, 1.965], [-1.965, 6.951, 1.965], [0.0, 0.049, 1.965], [-5.896, 6.951, 1.965], [0.0, 5.61, 1.965], [1.965, 6.951, 1.965], [-3.93, 4.171, 3.931], [-1.965, 8.293, 3.931], [-3.93, 9.732, 3.931], [-5.896, 8.293, 3.931], [0.0, 4.171, 3.931], [-1.965, 2.732, 3.931], [-3.937, 5.608, 5.885], [-1.968, 6.944, 5.91], [-0.002, 0.046, 5.879], [-5.902, 6.948, 5.898], [-0.004, 5.602, 5.894], [1.962, 6.944, 5.903], [-3.932, 9.716, 7.836], [-3.936, 4.157, 7.848], [-0.011, 4.164, 7.872], [-5.901, 8.297, 7.855], [-1.976, 2.731, 7.858], [-1.968, 8.282, 7.878], [-3.942, 11.19, 9.743], [-3.931, 5.6, 9.786], [-0.005, 5.602, 9.828], [-5.888, 6.927, 9.814], [1.954, 6.94, 9.836], [-1.974, 6.941, 9.884], [-3.974, 9.777, 11.702], [-3.946, 4.133, 11.74], [0.01, 4.088, 11.763], [-5.872, 8.218, 11.8], [-1.996, 2.669, 11.83], [-2.044, 8.314, 11.839], [-3.845, 10.987, 13.785], [-3.534, 5.208, 13.828], [0.5, 4.997, 13.915], [-5.807, 7.064, 13.93], [1.813, 7.193, 14.033], [-2.465, 7.524, 14.069], [-4.162, 7.13, 15.662], [-2.778, 3.392, 15.747], [2.425, 5.248, 15.758], [1.777, 2.975, 15.747], [-2.069, 5.702, 15.756], [-3.459, 9.374, 15.79], [-0.79, 2.039, 15.865], [0.469, 6.689, 15.883], [-6.735, 6.172, 15.896], [-4.786, 4.743, 15.944], [-1.422, 8.044, 15.94], [-0.212, 4.288, 16.047], [-3.456, 5.268, 17.791], [-4.744, 8.948, 17.794], [1.798, 7.11, 17.833], [3.763, 5.701, 17.834], [-5.426, 6.671, 17.841], [-2.786, 7.556, 17.84], [1.14, 4.785, 17.858], [-1.495, 3.867, 17.88], [-2.138, 9.885, 17.879], [-0.835, 6.193, 17.908], [-0.149, 8.492, 17.913], [0.505, 2.449, 17.909], [0.483, 6.634, 19.908], [-0.173, 4.321, 19.908], [-0.828, 1.996, 19.901], [-1.49, 8.035, 19.905], [-2.144, 5.72, 19.899], [-2.797, 3.401, 19.887], [-3.451, 9.418, 19.883], [-4.105, 7.106, 19.884], [-4.762, 4.798, 19.896], [2.448, 5.243, 19.883], [1.792, 2.93, 19.891], [-6.723, 6.169, 19.901], [-0.833, 6.177, 21.928], [-1.488, 3.857, 21.928], [1.789, 7.099, 21.928], [-2.801, 7.57, 21.928], [-3.452, 5.252, 21.928], [-0.175, 8.498, 21.928], [-4.762, 8.954, 21.928], [-5.416, 6.642, 21.928], [-2.142, 9.884, 21.928], [1.138, 4.778, 21.928], [0.48, 2.462, 21.928], [3.754, 5.703, 21.928], [-2.148, 5.717, 23.958], [-2.801, 3.398, 23.97], [0.479, 6.63, 23.948], [-4.109, 7.102, 23.971], [-4.766, 4.795, 23.961], [-1.493, 8.031, 23.95], [1.788, 2.926, 23.965], [-6.727, 6.166, 23.955], [-3.455, 9.414, 23.973], [-0.178, 4.317, 23.948], [-0.833, 1.993, 23.955], [2.443, 5.239, 23.972]]}, "structure_relaxed_in_r2scan": {"lattice_angstrom": [[3.93, 5.561, 0.0], [-7.861, 5.561, 0.0], [-0.01, -0.024, 43.836]], "species": ["Cr", "Cr", "Cr", "Cr", "Cr", "Cr", "Cr", "Cr", "Cr", "Cr", "Cr", "Cr", "Cr", "Cr", "Cr", "Cr", "Cr", "Cr", "Cr", "Cr", "Cr", "Cr", "Cr", "Cr", "P", "P", "P", "Ga", "Ga", "Ga", "Ga", "Ga", "Ga", "As", "As", "As", "P", "P", "P", "Ga", "Ga", "Ga", "Ga", "Ga", "Ga", "As", "As", "As", "Ga", "P", "Ga", "P", "Ga", "P", "As", "Ga", "As", "Ga", "As", "Ga", "Ga", "P", "Ga", "P", "Ga", "P", "As", "Ga", "As", "Ga", "As", "Ga", "Ga", "P", "Ga", "P", "Ga", "P", "As", "Ga", "As", "Ga", "As", "Ga", "Ga", "P", "Ga", "P", "Ga", "P", "As", "As", "As", "Ga", "Ga", "Ga", "Ga", "Ga", "Ga", "P", "P", "P", "As", "As", "As", "Ga", "Ga", "Ga", "Ga", "Ga", "Ga", "P", "P", "P", "Cr", "Cr", "Cr", "Cr", "Cr", "Cr", "Cr", "Cr", "Cr", "Cr", "Cr", "Cr", "Cr", "Cr", "Cr", "Cr", "Cr", "Cr", "Cr", "Cr", "Cr", "Cr", "Cr", "Cr", "Cr", "Cr", "Cr", "Cr", "Cr", "Cr", "Cr", "Cr", "Cr", "Cr", "Cr", "Cr", "Cr", "Cr", "Cr", "Cr", "Cr", "Cr", "Cr", "Cr", "Cr", "Cr", "Cr", "Cr", "Cr", "Cr", "Cr", "Cr", "Cr", "Cr", "Cr", "Cr", "Cr", "Cr", "Cr", "Cr"], "cartesian_positions_angstrom": [[0.506, 2.492, -17.902], [-0.15, 8.539, -17.891], [-0.841, 6.219, -17.889], [-2.142, 9.913, -17.858], [-1.486, 3.885, -17.866], [1.144, 4.823, -17.863], [-2.789, 7.594, -17.849], [-5.422, 6.693, -17.845], [3.75, 5.738, -17.841], [1.793, 7.148, -17.848], [-4.747, 8.981, -17.8], [-3.458, 5.294, -17.774], [-0.244, 4.315, -16.018], [-1.442, 8.093, -15.916], [-4.79, 4.784, -15.886], [-6.736, 6.22, -15.89], [0.459, 6.703, -15.891], [-0.799, 2.069, -15.855], [-3.455, 9.416, -15.816], [-2.07, 5.729, -15.778], [1.763, 3.023, -15.735], [2.434, 5.271, -15.799], [-2.79, 3.412, -15.741], [-4.153, 7.163, -15.673], [-2.452, 7.463, -14.041], [1.778, 7.251, -14.012], [-5.769, 7.102, -13.957], [0.666, 4.968, -13.922], [-3.38, 5.11, -13.83], [-3.9, 11.007, -13.828], [-2.035, 8.319, -11.841], [-1.968, 2.674, -11.809], [-5.839, 8.216, -11.803], [0.047, 4.093, -11.777], [-3.928, 4.13, -11.731], [-3.954, 9.804, -11.738], [-1.948, 6.944, -9.874], [1.983, 6.942, -9.815], [-5.856, 6.931, -9.806], [0.025, 5.598, -9.85], [-3.902, 5.6, -9.794], [-3.912, 11.192, -9.769], [-1.949, 8.276, -7.884], [-1.955, 2.73, -7.856], [-5.881, 8.298, -7.862], [0.009, 4.173, -7.873], [-3.916, 4.161, -7.846], [-3.908, 9.724, -7.844], [-3.926, 5.609, -5.891], [-1.958, 6.95, -5.905], [0.011, 0.045, -5.889], [-5.889, 6.956, -5.896], [0.006, 5.603, -5.9], [1.974, 6.948, -5.896], [-3.93, 4.171, -3.931], [-1.965, 8.293, -3.931], [-3.93, 9.732, -3.931], [-5.896, 8.293, -3.931], [0.0, 4.171, -3.931], [-1.965, 2.732, -3.931], [-3.93, 5.61, -1.965], [-1.965, 6.951, -1.965], [0.0, 0.049, -1.965], [-5.896, 6.951, -1.965], [0.0, 5.61, -1.965], [1.965, 6.951, -1.965], [-3.93, 4.171, 0.0], [-1.965, 8.293, 0.0], [-3.93, 9.732, 0.0], [-5.896, 8.293, 0.0], [0.0, 4.171, 0.0], [-1.965, 2.732, 0.0], [-3.93, 5.61, 1.965], [-1.965, 6.951, 1.965], [0.0, 0.049, 1.965], [-5.896, 6.951, 1.965], [0.0, 5.61, 1.965], [1.965, 6.951, 1.965], [-3.93, 4.171, 3.931], [-1.965, 8.293, 3.931], [-3.93, 9.732, 3.931], [-5.896, 8.293, 3.931], [0.0, 4.171, 3.931], [-1.965, 2.732, 3.931], [-3.93, 5.607, 5.892], [-1.961, 6.948, 5.905], [0.007, 0.044, 5.889], [-5.893, 6.953, 5.896], [0.002, 5.602, 5.9], [1.97, 6.946, 5.896], [-3.915, 9.72, 7.843], [-3.923, 4.157, 7.846], [0.003, 4.169, 7.873], [-5.888, 8.294, 7.862], [-1.962, 2.726, 7.857], [-1.956, 8.272, 7.885], [-3.921, 11.185, 9.77], [-3.911, 5.592, 9.796], [0.016, 5.592, 9.85], [-5.865, 6.924, 9.805], [1.974, 6.936, 9.815], [-1.958, 6.937, 9.874], [-3.966, 9.793, 11.736], [-3.94, 4.12, 11.732], [0.035, 4.083, 11.777], [-5.852, 8.206, 11.803], [-1.98, 2.664, 11.811], [-2.047, 8.308, 11.842], [-3.91, 10.992, 13.828], [-3.393, 5.092, 13.832], [0.66, 4.949, 13.923], [-5.786, 7.091, 13.957], [1.765, 7.237, 14.014], [-2.466, 7.448, 14.042], [-4.167, 7.143, 15.672], [-2.802, 3.392, 15.742], [2.423, 5.253, 15.8], [1.75, 3.005, 15.737], [-2.082, 5.711, 15.779], [-3.466, 9.396, 15.816], [-0.811, 2.05, 15.857], [0.447, 6.683, 15.892], [-6.746, 6.201, 15.891], [-4.801, 4.763, 15.89], [-1.454, 8.073, 15.918], [-0.255, 4.296, 16.019], [-3.469, 5.274, 17.775], [-4.758, 8.96, 17.801], [1.781, 7.127, 17.849], [3.739, 5.717, 17.842], [-5.433, 6.672, 17.847], [-2.801, 7.573, 17.851], [1.132, 4.802, 17.865], [-1.497, 3.864, 17.868], [-2.153, 9.892, 17.86], [-0.853, 6.198, 17.891], [-0.162, 8.518, 17.893], [0.494, 2.472, 17.904], [0.474, 6.652, 19.896], [-0.181, 4.338, 19.908], [-0.831, 2.012, 19.886], [-1.498, 8.046, 19.892], [-2.148, 5.724, 19.886], [-2.811, 3.416, 19.88], [-3.459, 9.429, 19.881], [-4.114, 7.108, 19.865], [-4.772, 4.807, 19.887], [2.441, 5.255, 19.874], [1.783, 2.946, 19.885], [-6.73, 6.178, 19.887], [-0.839, 6.193, 21.919], [-1.49, 3.87, 21.919], [1.783, 7.114, 21.919], [-2.802, 7.578, 21.919], [-3.455, 5.27, 21.919], [-0.179, 8.51, 21.919], [-4.759, 8.963, 21.919], [-5.417, 6.655, 21.919], [-2.144, 9.896, 21.919], [1.138, 4.798, 21.919], [0.478, 2.47, 21.919], [3.748, 5.722, 21.919], [-2.147, 5.722, 23.952], [-2.811, 3.415, 23.959], [0.475, 6.65, 23.942], [-4.113, 7.106, 23.973], [-4.772, 4.805, 23.951], [-1.498, 8.045, 23.946], [1.784, 2.944, 23.953], [-6.729, 6.176, 23.951], [-3.458, 9.427, 23.957], [-0.181, 4.337, 23.93], [-0.83, 2.01, 23.952], [2.442, 5.253, 23.964]]}}], "notes_on_the_results": {"notes": ["the search could add or remove atoms at the chemical potentials given, as if from a reservoir, and the interface energy includes what that gained; had the two crystals been their only source, with pure elements left over or the alloy's proportions shifted, the same cells would give 1.60 J/m², or less if those elements reacted in turn"]}, "run_times": ["structure search with the learned potential PET-MAD, 3 runs (116 to 174 atoms): 696 to 1,137 s each on 16 vCPUs (AMD EPYC).", "r²SCAN relaxation in our DFT code, 3 runs (116 to 174 atoms): 211 to 817 s each on 16 vCPUs (Intel Xeon).", "r²SCAN single point in our DFT code (166 atoms): 1,149 s on 16 vCPUs (AMD EPYC).", "r²SCAN single point in our DFT code (116 atoms): 155 s on 16 vCPUs (AMD EPYC).", "r²SCAN single point in our DFT code (174 atoms): 255 s on 60 vCPUs (AMD EPYC)."]}